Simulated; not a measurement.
{"material": "amorphous SiO₂/largely crystalline HfO₂ with an oxide layer of 50% Pm and 50% Zr, at 3.6×10¹⁴ cations/cm²", "family": "thinner and thicker dipole layers between amorphous silica and largely crystalline hafnia", "design": {"dopant": "Pm", "codopant": "Zr", "share": 50, "cations": 4}, "added_cations_1e14_per_cm2": {"Pm": 1.81, "Zr": 1.81}, "method": "Learned potentials made this structure. NEP89 quenched the two films, and PET-MAD relaxed them, and then, with every mass set to 25 u, melted the middle of the stack at 5000 K, held it at 3200 K for 4.5 ps, cooled it to 1400 K in 9 ps and then to 100 K, and relaxed it. r²SCAN in our DFT code at 500 eV (PAW, Γ point, dipole correction) then relaxed it for up to 12 steps, towards 0.12 eV/Å. Atoms tagged 0 stayed where the potentials put them, and those tagged 2 moved as one body. The undoped stacks' and crystalline oxides' values were calculated beforehand in our DFT code, with the same PAW files. A threshold shift is the vacuum step of a blank, which is the same stack with a layer of HfO₂, less this stack's. The learned potential is poor for open 4f shells, so it melted La in place of Pm, and only the DFT relaxation tells the two apart. There Pm is trivalent, with its 4f electrons held in the core, so their levels are left out of the gap. The blank's layer has as many cations as this one. What HSE06 adds to the blank is taken from a blank with eight. No cell was tested for whether bonds still join the silica to the hafnia.", "check_against_measurements": "At this dose the method failed its check. With La, Al and Y, mean shifts from the blank were 0.165 V off, where predicting no shift gives 0.166, though the three came out in the measured order. From the stack with no layer, which wasn't the check's zero, they were 0.05 V off. The measured values were interpolated or scaled from other doses, and the other elements and quantities are unchecked at this one. No measured shift was compared for Pm. No measured shift was compared for Zr.", "limits": "There is no silicon channel, gate metal or fixed charge, and the layer was put at the interface by hand. The potentials have no explicit long-range electrostatics. PET-MAD's energies favour large dipoles more than r²SCAN's do, so it probably exaggerates differences between layers. The slab's free faces can set its gap. The melt's height is fixed by an assumed volume for each oxide, which the added thickness mostly repeats.", "note": "This is one small glass. Its step scatters from glass to glass by 0.6 to 1.2 V, depending on the layer, so only the mean of many is a prediction. A state's shares are as our DFT code divides it among the atoms, and another division would give other shares.", "caution": "Some of these results are doubtful; see the notes after them.", "zero_of_the_shifts": "The blank only adds HfO₂ to HfO₂, which should shift nothing, yet its vacuum step lies 0.21 ± 0.05 V from that of the stack with no layer, for an unknown cause. So the zero of these shifts is unsure by about that much, and those from the blank were mostly more negative than the measured ones.", "threshold_shift_of_all_cells_V": {"mean": -0.258, "standard_error": 0.069, "cells": 127, "mean_from_the_stack_with_no_layer": -0.045}, "r2SCAN": {"vacuum_step_hafnia_less_silica_eV": -0.765, "slab_gap_eV": 4.013, "highest_filled_state_shares": {"Si": 0.0, "O": 0.95, "Hf": 0.04, "Pm": 0.0, "Zr": 0.0}, "lowest_empty_state_shares": {"Si": 0.0, "O": 0.45, "Hf": 0.55, "Pm": 0.0, "Zr": 0.0}, "threshold_shift_V": -0.767, "largest_force_left_eV_per_angstrom": 0.211, "dopants": {"Pm": {"effective_coordination_number": 4.83, "oxygen_bond_angstrom": 2.322, "share_of_its_oxygens_on_Si": 0.6, "share_of_its_oxygens_on_Hf": 0.5}, "Zr": {"effective_coordination_number": 5.16, "oxygen_bond_angstrom": 2.087, "share_of_its_oxygens_on_Si": 0.45, "share_of_its_oxygens_on_Hf": 0.55}}, "Si_O_Si_bridges": 42, "oxygens_on_one_Si": 12, "O_O_bonds": 0}, "structure_from_the_learned_potentials": {"cell_angstrom": [10.5, 10.5, 28.0], "elements": "Si O O Si O O O O O O O O O O Si O O O O Si O Si O Si O O O Si O O Si O Si Si O O O O O Si O O Si Si Si Si Si O O O O O O Si Si O O O Si Si Si Si O O O O O O Si Si O O O O Hf O O Hf Hf O O Hf O O O O O Hf Hf O O Hf Hf O O Hf O O O O O Hf O O O Hf Hf Hf O O Hf O O O Hf O O O O O O O O Hf O Hf Hf Hf Hf O O O O O O O O Hf Hf Hf Hf O O O Pm O O O O O O Zr O Zr Pm", "tags": "10011111001101001000000010101101100110010001010000011001001111001111100122122122222111111222112121112121222112121222112211221121211122121222111111111111111", "positions_angstrom": [[5.684, 5.158, 9.903], [6.033, 1.217, 6.358], [3.886, 8.082, 8.674], [7.975, 2.764, 15.203], [4.34, 2.3, 12.303], [9.706, 6.427, 12.349], [10.391, 0.149, 9.717], [7.112, 4.54, 10.31], [4.447, 2.524, 8.085], [1.002, 2.716, 5.322], [4.638, 4.037, 10.402], [7.754, 2.048, 11.304], [8.086, 0.843, 8.044], [1.486, 8.288, 9.829], [3.244, 1.565, 8.614], [6.092, 9.52, 7.89], [1.1, 4.582, 12.426], [9.304, 9.105, 8.093], [6.905, 5.936, 6.087], [1.547, 9.244, 5.925], [5.449, 5.414, 8.337], [9.769, 4.477, 8.554], [0.288, 3.91, 7.454], [2.596, 6.413, 6.048], [0.832, 2.276, 14.445], [10.462, 9.365, 5.646], [7.838, 10.197, 10.27], [6.982, 0.121, 7.06], [5.051, 7.838, 12.849], [7.444, 7.805, 11.633], [2.14, 1.703, 5.936], [1.714, 4.279, 16.407], [5.819, 7.883, 11.426], [4.805, 9.402, 8.861], [7.857, 9.764, 5.992], [9.0, 3.213, 9.227], [1.592, 10.391, 11.644], [8.753, 5.523, 7.864], [1.642, 5.239, 5.45], [4.554, 2.484, 10.737], [5.622, 3.816, 6.186], [9.032, 7.354, 6.029], [8.516, 5.862, 6.3], [10.478, 1.17, 15.271], [4.952, 2.414, 6.534], [8.931, 7.895, 12.298], [9.152, 8.893, 6.458], [4.192, 6.049, 6.029], [2.104, 0.169, 5.384], [2.278, 7.878, 5.343], [9.487, 4.816, 5.439], [3.047, 2.037, 10.139], [9.001, 3.943, 14.937], [5.515, 5.344, 6.701], [2.284, 7.912, 8.426], [5.364, 9.136, 10.416], [2.138, 6.531, 7.603], [2.01, 1.713, 7.572], [8.932, 10.362, 9.064], [0.689, 9.507, 10.659], [10.36, 5.108, 11.549], [8.225, 3.419, 10.646], [3.814, 0.082, 8.452], [1.738, 9.137, 7.529], [10.475, 5.23, 9.886], [9.955, 8.784, 11.434], [6.733, 2.736, 14.156], [5.627, 1.381, 10.214], [6.874, 0.71, 11.084], [0.465, 4.179, 5.864], [3.65, 2.209, 5.587], [8.844, 1.241, 14.989], [7.283, 10.076, 22.612], [2.035, 3.065, 22.63], [9.93, 8.064, 18.299], [2.035, 10.069, 22.617], [4.478, 6.562, 22.679], [3.528, 7.564, 18.918], [5.907, 3.065, 21.138], [9.722, 3.069, 22.676], [7.282, 3.072, 22.606], [0.662, 10.07, 21.146], [9.724, 6.572, 22.669], [5.747, 0.295, 18.587], [9.912, 4.942, 17.567], [0.206, 7.59, 16.506], [3.423, 1.627, 14.495], [7.142, 1.691, 18.384], [8.251, 4.747, 18.631], [2.035, 6.572, 22.628], [4.478, 3.06, 22.674], [0.664, 3.071, 21.155], [4.444, 7.494, 14.723], [2.396, 7.14, 14.745], [10.047, 4.82, 20.86], [1.733, 8.692, 15.802], [2.071, 8.317, 20.666], [0.219, 9.904, 19.002], [8.363, 6.835, 18.73], [6.07, 0.282, 15.564], [7.319, 8.319, 20.661], [1.261, 4.817, 18.314], [10.046, 8.321, 20.854], [0.761, 6.7, 19.073], [2.074, 4.822, 20.673], [8.577, 8.32, 22.243], [3.327, 1.312, 22.251], [10.215, 1.346, 18.579], [5.402, 6.52, 10.665], [7.321, 4.827, 20.657], [4.982, 4.731, 17.69], [4.478, 10.062, 22.676], [3.766, 9.246, 15.342], [9.724, 10.07, 22.669], [8.574, 1.32, 22.24], [7.318, 1.32, 20.654], [8.632, 0.542, 17.755], [5.523, 6.478, 19.039], [10.046, 1.323, 20.856], [4.791, 1.313, 20.854], [2.494, 8.597, 17.645], [6.059, 3.401, 18.97], [4.796, 4.816, 20.863], [3.327, 8.312, 22.252], [2.995, 0.815, 17.217], [6.65, 7.293, 17.394], [8.574, 4.82, 22.243], [4.609, 10.267, 17.002], [5.908, 10.066, 21.143], [0.931, 3.015, 19.053], [4.904, 6.249, 16.249], [8.739, 8.515, 13.799], [2.071, 1.325, 20.666], [4.794, 8.314, 20.861], [8.797, 2.82, 19.051], [7.284, 6.571, 22.622], [8.271, 8.609, 16.984], [0.665, 6.57, 21.151], [5.913, 6.566, 21.148], [3.33, 4.813, 22.256], [2.539, 2.384, 16.12], [0.471, 1.668, 16.748], [6.377, 8.128, 15.421], [6.969, 5.281, 17.197], [0.243, 5.29, 14.926], [4.21, 3.254, 16.708], [3.199, 5.678, 18.326], [9.222, 3.966, 11.768], [7.34, 2.692, 16.667], [0.49, 10.156, 15.067], [5.019, 8.497, 17.873], [5.372, 1.382, 13.909], [6.365, 0.222, 12.545], [7.816, 9.492, 15.285], [1.901, 2.003, 12.451]]}, "structure_after_r2SCAN": {"cell_angstrom": [10.5, 10.5, 28.0], "elements": "Si O O Si O O O O O O O O O O Si O O O O Si O Si O Si O O O Si O O Si O Si Si O O O O O Si O O Si Si Si Si Si O O O O O O Si Si O O O Si Si Si Si O O O O O O Si Si O O O O Hf O O Hf Hf O O Hf O O O O O Hf Hf O O Hf Hf O O Hf O O O O O Hf O O O Hf Hf Hf O O Hf O O O Hf O O O O O O O O Hf O Hf Hf Hf Hf O O O O O O O O Hf Hf Hf Hf O O O Pm O O O O O O Zr O Zr Pm", "tags": "10011111001101001000000010101101100110010001010000011001001111001111100122122122222111111222112121112121222112121222112211221121211122121222111111111111111", "positions_angstrom": [[5.613, 5.129, 9.89], [6.033, 1.217, 6.358], [3.886, 8.082, 8.674], [8.124, 2.603, 14.884], [4.303, 2.459, 12.359], [9.861, 6.467, 12.329], [10.374, 0.129, 9.715], [6.954, 4.345, 10.266], [4.447, 2.524, 8.085], [1.002, 2.716, 5.322], [4.463, 4.117, 10.379], [7.912, 2.01, 11.345], [8.086, 0.843, 8.044], [1.423, 8.211, 9.793], [3.244, 1.565, 8.614], [6.092, 9.52, 7.89], [1.051, 4.416, 12.333], [9.304, 9.105, 8.093], [6.905, 5.936, 6.087], [1.547, 9.244, 5.925], [5.449, 5.414, 8.337], [9.769, 4.477, 8.554], [0.288, 3.91, 7.454], [2.596, 6.413, 6.048], [0.806, 1.821, 14.126], [10.462, 9.365, 5.646], [7.798, 10.226, 10.286], [6.982, 0.121, 7.06], [5.206, 7.831, 12.76], [7.551, 7.731, 11.44], [2.14, 1.703, 5.936], [1.763, 3.662, 16.046], [5.927, 7.876, 11.322], [4.805, 9.402, 8.861], [7.857, 9.764, 5.992], [9.008, 3.217, 9.231], [1.72, 10.29, 11.492], [8.753, 5.523, 7.864], [1.642, 5.239, 5.45], [4.543, 2.577, 10.787], [5.622, 3.816, 6.186], [9.032, 7.354, 6.029], [8.516, 5.862, 6.3], [10.414, 0.714, 14.874], [4.952, 2.414, 6.534], [8.956, 7.863, 12.262], [9.152, 8.893, 6.458], [4.192, 6.049, 6.029], [2.104, 0.169, 5.384], [2.278, 7.878, 5.343], [9.487, 4.816, 5.439], [3.076, 2.026, 10.143], [9.186, 3.699, 14.521], [5.515, 5.344, 6.701], [2.284, 7.912, 8.426], [5.394, 9.15, 10.394], [2.138, 6.531, 7.603], [2.01, 1.713, 7.572], [8.903, 10.355, 9.08], [0.685, 9.462, 10.612], [10.364, 5.111, 11.49], [8.198, 3.405, 10.634], [3.814, 0.082, 8.452], [1.738, 9.137, 7.529], [10.517, 5.232, 9.841], [9.973, 8.842, 11.49], [6.765, 2.753, 14.03], [5.671, 1.516, 10.303], [6.893, 0.768, 11.159], [0.465, 4.179, 5.864], [3.65, 2.209, 5.587], [8.81, 1.007, 14.6], [7.138, 9.394, 22.135], [1.891, 2.383, 22.152], [9.857, 7.35, 17.827], [1.891, 9.388, 22.14], [4.334, 5.88, 22.201], [3.198, 6.906, 18.486], [5.763, 2.383, 20.661], [9.578, 2.387, 22.198], [7.138, 2.391, 22.128], [0.518, 9.389, 20.668], [9.58, 5.89, 22.192], [5.872, -0.527, 18.311], [9.924, 4.305, 17.175], [0.072, 6.905, 15.957], [3.271, 0.994, 14.104], [6.999, 1.096, 17.878], [8.195, 4.055, 18.051], [1.89, 5.89, 22.151], [4.334, 2.378, 22.196], [0.52, 2.39, 20.677], [4.384, 7.258, 14.448], [2.389, 6.727, 14.329], [9.903, 4.138, 20.383], [1.547, 8.188, 15.386], [1.927, 7.636, 20.189], [-0.039, 9.26, 18.515], [8.344, 6.128, 18.345], [6.064, 0.332, 15.679], [7.175, 7.638, 20.184], [1.236, 4.128, 17.95], [9.901, 7.639, 20.377], [0.798, 6.036, 18.613], [1.93, 4.141, 20.196], [8.433, 7.638, 21.766], [3.182, 0.631, 21.774], [10.069, 0.71, 18.124], [5.443, 6.524, 10.606], [7.176, 4.146, 20.18], [4.938, 4.189, 17.05], [4.334, 9.381, 22.199], [3.504, 8.896, 15.141], [9.58, 9.388, 22.192], [8.43, 0.638, 21.763], [7.174, 0.639, 20.177], [8.505, -0.0, 17.017], [5.395, 5.817, 18.596], [9.902, 0.642, 20.379], [4.647, 0.632, 20.377], [2.106, 7.98, 17.274], [5.812, 2.702, 18.361], [4.652, 4.134, 20.386], [3.182, 7.63, 21.774], [3.225, 0.519, 17.042], [6.499, 6.824, 17.161], [8.43, 4.138, 21.766], [4.629, 9.699, 16.72], [5.764, 9.384, 20.666], [0.796, 2.315, 18.61], [4.915, 5.878, 15.791], [8.527, 8.412, 13.727], [1.926, 0.643, 20.189], [4.65, 7.632, 20.383], [8.633, 2.09, 18.688], [7.14, 5.89, 22.145], [8.216, 7.998, 16.714], [0.521, 5.889, 20.674], [5.769, 5.884, 20.671], [3.186, 4.132, 21.779], [2.522, 1.797, 15.738], [0.505, 1.026, 16.378], [6.044, 8.236, 15.507], [6.863, 4.856, 16.742], [0.443, 4.936, 14.626], [4.37, 2.782, 15.725], [3.154, 5.0, 17.795], [9.073, 4.17, 11.709], [7.716, 2.542, 16.453], [0.297, 9.661, 14.676], [4.663, 7.892, 17.608], [5.288, 1.478, 13.993], [6.311, 0.317, 12.599], [7.76, 9.362, 15.315], [1.982, 1.812, 12.27]]}, "notes_on_the_results": {"known_limit": "Where our DFT code holds a lanthanide's 4f shell in the core, it uses pslibrary's PAW files with an added f projector. That projector was set by agreement with VASP, so a repeat in VASP isn't wholly independent. "}, "run_times": ["melt and quench of 2 cells with the learned potential PET-MAD, 64 runs (155 atoms): 2,363 to 4,359 s each on 4 vCPUs (AMD EPYC, Intel Xeon).", "r²SCAN relaxation in our DFT code, 127 runs (155 atoms): 109 to 729 s each on 16 vCPUs (AMD EPYC, Intel Xeon).", "HSE06 single point in our DFT code, 4 runs (155 atoms): 402 to 594 s each on 16 vCPUs (AMD EPYC)."]}